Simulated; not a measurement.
{"formula": "Li6Gd(BO3)3", "space_group": "P2_1/c", "property": "lattice thermal conductivity", "of": {"temperature_K": 600}, "method": {"name": "the phonons' Boltzmann equation with three-phonon, four-phonon and isotope scattering but none by spins, and wave-like tunnelling between branches, on forces from r²SCAN", "program": "The DFT code, phono3py 4.13 and FourPhonon 1.3, with our own scripts for the force constants", "known_error": "In our tests near 300 K, some in PBEsol, crystals that were too anharmonic for this method or had imaginary modes came out at 0.3 to 4 times the measured value."}, "notes": ["The forces are those of the antiferromagnetic state that was calculated, at 0 K. Heat that the spins carry is left out, and so is their scattering of phonons. That scattering would lower the lattice's part, above all where the spins are disordered. In our test at 300 K, MnF₂, MnO and MnTe, and NiO and Fe₂O₃ with a U, came out at 0.7 to 1.4 times their measured conductivities, but Cr₂O₃ at 3.4 times.", "Wavevectors q are in the reciprocal axes of the conventional cell.", "The remaining notes are on the crystal's structure and ground state.", "The gap in r²SCAN is typically 20 to 30% too narrow, by our tests.", "r²SCAN can choose the wrong magnetic order, or give one to a crystal that really has none."], "caution": "Some of these results are doubtful; see the notes after them.", "values": {"conductivity_W_per_m_K": null}, "structure": {"cell": {"a": 7.207, "b": 16.4, "c": 6.672, "beta": 105.39}, "sites": [["Li", "4e", 0.0588, 0.2042, 0.0479], ["Li", "4e", 0.0463, 0.5298, 0.1704], ["Li", "4e", 0.1933, 0.0346, 0.0556], ["Li", "4e", 0.2141, 0.7056, 0.8664], ["Li", "4e", 0.362, 0.5518, 0.9193], ["Li", "4e", 0.4288, 0.5031, 0.3243], ["Gd", "4e", 0.4194, 0.1898, 0.8477], ["B", "4e", 0.058, 0.1142, 0.6882], ["B", "4e", 0.2121, 0.6199, 0.4981], ["B", "4e", 0.4158, 0.1344, 0.3382], ["O", "4e", 0.0351, 0.5874, 0.4126], ["O", "4e", 0.0738, 0.1971, 0.726], ["O", "4e", 0.1072, 0.5772, 0.9245], ["O", "4e", 0.221, 0.0676, 0.7707], ["O", "4e", 0.2368, 0.7015, 0.5544], ["O", "4e", 0.3472, 0.1839, 0.1667], ["O", "4e", 0.3777, 0.5729, 0.538], ["O", "4e", 0.4135, 0.0521, 0.3236], ["O", "4e", 0.5035, 0.6728, 0.9733]], "relaxed_in": "r²SCAN", "starting_structure": "a measured one from the Crystallography Open Database"}, "ground_state": {"method": "r²SCAN", "program": "dft", "energy_above_hull_meV_per_atom": 6, "magnetic_order": "antiferromagnetic", "kind_of_order_is_decided_in_this_method": false}, "notes_on_the_results": {"notes": ["The conductivity isn't settled, since at 600 K the calculated widths of its phonons are on average 13.0% of their frequencies, and we trust this perturbation theory only up to 8%. Without four-phonon scattering, whose calculated rates are unsure once they are so high, the mean width would be 8.3%. The fitted force constants give no imaginary phonon.", "The solution itself came to 1.40 W/(m K), as a mean over directions. That and the figures below may be far off, and count as no values. In our tests, crystals that were too anharmonic mostly came out at 0.4 to 0.9 times their measured conductivities, but CuI at 4 times. The force constants were fitted to the forces in 70 randomly displaced supercells, with Born charges found by perturbation theory with PBEsol, on the crystal as relaxed in that.", "By direction, the solution came to 1.20 W/(m K) along a, 1.63 along b and 1.25 along c, and its principal values are 1.09, 1.46 and 1.63. The lowest lies 34° from a.", "The heat capacity is 3.57 MJ/(m³ K). In displacements as large as classical thermal motion's, the cubic forces are 21% of the harmonic ones. The strongest bonds set that figure, which says little of a loosely held atom. Over all the modes, most of which carry little heat, the phonons' widths are on average 13.0% of their frequencies, and would be 8.3% without four-phonon scattering. Four-phonon collisions make 24% of the scattering of those that carry the heat.", "Half of the heat is carried by phonons below 53 cm⁻¹, and nine tenths below 167, in a spectrum that reaches 1419 and whose widest gap runs from 964 to 1193. Half is carried by free paths of over 7.1 nm, in modes that hold 0.32% of the heat capacity. Half is carried by phonons that are faster than 3.0 km/s, and half by those that live longer than 2.1 ps. These medians follow whichever modes still carry the heat, so more scattering can raise them.", "By frequency, in steps of 50 cm⁻¹ from zero, the shares of the heat are 48, 38, 3, 2, 1, 1, 1 and 0%, with 5% above 400. By branch, counted from the lowest at each wavevector, the first 6 carry 30, 24, 15, 6, 7 and 3%, and the other 222 together 16%.", "These are the 8 modes with the largest shares of the heat on this mesh of 45 wavevectors, each with its number of equivalent wavevectors, its frequency, speed and lifetime, and their joint share: branch 1 at q = (0, 1/3, 0), ×2, 23 cm⁻¹, 3.3 km/s, 16 ps, 8.8%; branch 2 at q = (0, 0, 1/5), ×2, 39 cm⁻¹, 3.6 km/s, 6.5 ps, 7.3%; branch 2 at q = (0, 1/3, 0), ×2, 28 cm⁻¹, 4.0 km/s, 9.0 ps, 7.0%; branch 1 at q = (0, 0, 1/5), ×2, 32 cm⁻¹, 3.2 km/s, 8.1 ps, 7.0%; branch 1 at q = (0, 1/3, 1/5), ×4, 40 cm⁻¹, 3.0 km/s, 3.8 ps, 5.1%; branch 3 at q = (0, 1/3, 0), ×2, 43 cm⁻¹, 5.2 km/s, 3.1 ps, 3.9%; branch 5 at q = (0, 1/3, 1/5), ×4, 74 cm⁻¹, 4.9 km/s, 1.1 ps, 3.7%; branch 1 at q = (1/3, 1/3, 0), ×4, 50 cm⁻¹, 2.3 km/s, 3.1 ps, 3.6%. The modes nearest Γ also stand for the longer waves that the mesh misses, so their shares, and those of the lowest frequencies, depend on the mesh. The four-phonon rates are sampled at random, so the lifetime and share of a mode that is scattered mostly that way can be far off.", "It would be 13% higher without four-phonon scattering, 1% higher with one isotope of each element, and the same by relaxation times. Tunnelling between modes gives 66% of it, or 0.92 W/(m K), which is left out of the shares of the heat above. Our own correction for the longest sound waves, which phono3py's mesh samples poorly, gives 5% of the conductivity. In grains of 100 nm, whose walls scatter every phonon, it is 1.34 W/(m K), or 96% as much. That includes 0.92 W/(m K) of tunnelling, which was calculated again with the walls' scattering added to the modes' widths. Of the heat in those grains, tunnelling aside, half is carried below 56 cm⁻¹ and nine tenths below 206, and the lowest three branches carry 65%. With tunnelling, the conductivity within such a grain is 1.19 W/(m K) along a, 1.55 along b and 1.19 along c. Tunnelling isn't calculated again for the mean values without four-phonon scattering and with one isotope of each element, but is held at 0.92 W/(m K).", "By the fitted force constants, the lowest optical mode at Γ is 59 cm⁻¹, with 66% of its kinetic energy on Gd and 25% on O; and the lowest mode of the waves that double the cell, at q = (0, 1/2, 0), is 34 cm⁻¹, with 45% of its kinetic energy on Gd, 36% on O and 10% on Li. Under 40 cm⁻¹ the fit can be off by tens of cm⁻¹, and can hide a weak instability. A mode can be low because its atoms are heavy, so these shares needn't show which atom is held most loosely.", "At 600 K its phonons are strongly damped. Heat then also shifts their frequencies, which is left out, and can change the value by a third or more.", "A separate calculation of its harmonic spectrum, by frozen waves, found no imaginary mode at its own wavevectors.", "The remaining notes are on the crystal's structure and ground state.", "The magnetic order is undecided, since the lowest states are too close to rank with confidence.", "The gap depends on the order: in r²SCAN and on the same k-points, another state, with a net moment of 3.5 μB per formula unit, has a gap that is 0.06 eV narrower."]}, "run_times": {"this_property": ["Drawing of randomly displaced supercells: 21 s on 4 vCPUs (Intel Xeon).", "r²SCAN single point, 74 runs (spin-polarised): from 22 s (228 atoms, 2 k-points) to 4.1 min (380 atoms, 2 k-points) on 16 vCPUs, summing to 2.0 h.", "PBEsol single point, 2 runs (76 atoms, spin-polarised): 37 s (60 k-points) and 45 s (20 k-points) on 16 vCPUs.", "PBEsol relaxation (76 atoms, 20 k-points, spin-polarised, 5 steps): 78 s on 16 vCPUs (Intel Xeon).", "PBEsol single point with band energies, 2 runs (76 atoms, 60 k-points, spin-polarised): 2.8 min (bands at 10 k-points) and 3.2 min (bands at 48 k-points) on 16 vCPUs (Intel Xeon).", "PBEsol DFPT permittivity and Born charges with their ground state (76 atoms, 20 k-points, further k-points of its own for the field's response, spin-polarised): 3.8 min on 16 vCPUs (Intel Xeon).", "phono3py and FourPhonon, phonon Boltzmann transport with three-phonon scattering and randomly sampled four-phonon processes, after a fit of force constants to given forces (76 atoms, 45 three-phonon q-points): 39 min on 32 vCPUs (Intel Xeon).", "Together these used 57 vCPU-hours."]}}